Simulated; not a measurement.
{"formula": "HfTe3", "space_group": "P2_1/m", "property": "Bader charges", "method": {"name": "r²SCAN+rVV10, with Bader's analysis of the density", "program": "our DFT code", "known_error": "In our tests on over 100 crystals, our DFT code's and VASP's mean charges of an element differed by 0.01 e in the median, and by about 0.3 e at most, in perchlorates, where our DFT code's match a calculation with all the electrons."}, "notes": ["Sites are numbered by element in the order of the structure's list, and are given only where an element's atoms differ by 0.05 e or more.", "A Bader charge is not an oxidation state: in a salt it's usually smaller, and in an alloy it also counts how the atoms share the space.", "Our own script averages the atoms' charges, and gives any maximum of the density on a bond between two like atoms of a non-metal or metalloid to those atoms.", "Electrons between the atoms, as in an electride, count as an atom's unless the density has a maximum there.", "The values leave out spin–orbit coupling."], "structure": {"cell": {"a": 5.891, "b": 3.918, "c": 10.19, "beta": 98.04}, "sites": [["Hf", "2e", 0.2102, 0.25, 0.3334], ["Te", "2e", 0.0718, 0.25, 0.8291], ["Te", "2e", 0.5926, 0.25, 0.8346], ["Te", "2e", 0.7367, 0.25, 0.4487]], "relaxed_in": "r²SCAN+rVV10", "starting_structure": "a calculated one from the Materials Project"}, "values": {"mean_charges_e": {"Hf": 1.76, "Te": -0.59}, "charges_of_unlike_sites_e": {"Te1": -0.46, "Te2": -0.46, "Te3": -0.84}, "mean_basin_volumes_Å3": {"Hf": 14.8, "Te": 33.9}}, "ground_state": {"method": "r²SCAN+rVV10", "program": "our DFT code", "energy_above_hull_meV_per_atom": 13, "magnetic_order": "none"}, "run_times": {"this_property": ["Our DFT code, r²SCAN+rVV10 single point with Bader charges (8 atoms, 392 k-points): 8 s on 16 vCPUs (AMD EPYC)."]}}